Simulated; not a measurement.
{"formula": "EuMnRhGe2", "space_group": "I-4m2", "property": "Bader charges", "method": {"name": "r²SCAN, with Bader's analysis of the density", "program": "our DFT code", "known_error": "In our tests on over 100 crystals, our DFT code's and VASP's mean charges of an element differed by 0.01 e in the median, and by about 0.3 e at most, in perchlorates, where our DFT code's match a calculation with all the electrons."}, "notes": ["A Bader charge is not an oxidation state: in a salt it's usually smaller, and in an alloy it also counts how the atoms share the space.", "Our own script averages the atoms' charges, and gives any maximum of the density on a bond between two like atoms of a non-metal or metalloid to those atoms.", "Electrons between the atoms, as in an electride, count as an atom's unless the density has a maximum there.", "The remaining notes are on the crystal's structure and ground state.", "r²SCAN puts Eu's filled 4f levels too high, which narrows the gap of a compound of divalent Eu or closes it, and its volume can be 5% too small. It also binds trivalent Eu too weakly, by about 0.6 eV for each Eu atom beyond its usual error, in our test against measurement.", "r²SCAN can give a metal moments that are too large, or that the real one lacks, and can choose the wrong order."], "caution": "The crystal's structure or ground state is in some doubt; see the notes after the results.", "structure": {"cell": {"a": 4.11, "c": 10.921}, "sites": [["Eu", "2a", 0, 0, 0], ["Mn", "2c", 0, 0.5, 0.25], ["Rh", "2d", 0, 0.5, 0.75], ["Ge", "4e", 0, 0, 0.3802]], "relaxed_in": "r²SCAN", "starting_structure": "a calculated one, made by putting other elements into a structure from the Materials Project or the Crystallography Open Database and relaxing it with the learned potential PET-OMat"}, "values": {"mean_charges_e": {"Eu": 1.37, "Mn": 0.6, "Rh": -0.78, "Ge": -0.59}, "mean_basin_volumes_Å3": {"Eu": 18.8, "Mn": 13.1, "Rh": 20.4, "Ge": 19.9}}, "ground_state": {"method": "r²SCAN", "program": "our DFT code", "energy_above_hull_meV_per_atom": 27, "magnetic_order": "antiferromagnetic"}, "notes_on_the_results": {"notes": ["The remaining notes are on the crystal's structure and ground state.", "In its magnetic order, a distortion strains the crystal by up to 0.4%, which is averaged out in the structure that is given."]}, "run_times": {"this_property": ["Our DFT code, r²SCAN single point with Bader charges (10 atoms, 480 k-points, spin-polarised): 36 s on 16 vCPUs (AMD EPYC)."]}}